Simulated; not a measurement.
{"formula": "LaRh2Si2", "space_group": "I4/mmm", "property": "vacancy", "of": {"defect": "Si vacancy", "charge": 0}, "method": {"name": "r²SCAN supercell, relaxed in a fixed cell", "program": "dft", "known_error": "In 25 pure metals the vacancy's energy was 0.3 eV from the measured one on average and up to 1.1 eV off; no alloy or metallic compound was checked, and of magnetic compounds only two oxides, whose O vacancies were 0.3 and 0.9 eV too high."}, "notes": ["It is in a supercell of 60 atoms that repeats every 10.4 Å.", "In the compound the chemical potential of Si is at most its element's, and wherever it is lower, the vacancy costs less by as much."], "values": {"formation_energy_with_its_atom_put_in_its_element_eV": 2.8, "the_same_with_no_atom_moved_eV": 3.2, "element_as": "Si (space group Fd-3m)", "change_of_net_moment_muB": 0.0}, "structure": {"cell": {"a": 4.12, "c": 10.382}, "sites": [["La", "2a", 0, 0, 0], ["Rh", "4d", 0, 0.5, 0.25], ["Si", "4e", 0, 0, 0.3695]], "relaxed_in": "r²SCAN", "starting_structure": "a calculated one from the Materials Project"}, "ground_state": {"method": "r²SCAN", "program": "dft", "energy_above_hull_meV_per_atom": 0, "magnetic_order": "none"}, "notes_on_the_results": {"notes": ["Relaxing moves the nearest atoms: 4 Rh by 0.08 Å outwards; 1 Si by 0.12 Å outwards.", "A learned potential (PET-OMat) gave DFT its first guess, and found no other low minimum by pushing the atoms around this vacancy."]}, "run_times": {"this_property": ["The learned potential PET-OMat, relaxations of a supercell with a vacancy (59 atoms, 1 defect position): 22 s on 16 vCPUs (Intel Xeon).", "r²SCAN relaxation in a fixed cell, 2 runs (16 k-points, 4 steps): 29 s (59 atoms) and 29 s (60 atoms) on 16 vCPUs (AMD EPYC).", "r²SCAN single point, 4 runs (59 atoms): from 22 s (16 k-points) to 2.2 min (144 k-points) on 16 vCPUs (AMD EPYC), summing to 3.9 min.", "r²SCAN single point, 2 runs (5 atoms): 7 s (192 k-points) and 13 s (1,728 k-points) on 4 vCPUs (AMD EPYC).", "Together these used 85 vCPU-minutes.", "Its runs, timed or not, include those on the perfect crystal, but not any shared ones behind its element's energy."]}}